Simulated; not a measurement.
{"formula": "KFePd3O8", "space_group": "Cm", "property": "relaxed structure and formation energy", "method": {"name": "r²SCAN", "program": "dft", "known_error": "On oxides and halides in our tests, it missed measured formation enthalpies by 0.07 eV per atom and volumes by 1% on average. Its competing phases and elements may have used any of our builds. Put on one zero, their energies agreed within 0.13 meV per atom in nine of ten, but about one magnetic run in fifty ended in another state."}, "notes": ["A learned potential took the relaxation's first steps, and DFT finished it. No distortion of lower symmetry was looked for, except any that an order of spins or orbitals brings, so the crystal may be unstable against one.", "The hull is built from a list of measured and predicted phases of these elements, in the same method. Most of those were relaxed by a learned potential and then loosely by DFT, which in a few left the potential's cell as it was.", "In our tests the cohesive energies of 22 transition metals missed by 0.4 eV per atom on average, and a compound carries its elements' errors in proportion.", "A label such as Pd1 counts that element's sites, in the structure's order.", "Our list of phases has no other structure of this formula, so none was compared.", "Its gap is called direct or indirect in the zone of the magnetic cell, which is twice as large as the crystal's primitive cell and folds its bands.", "r²SCAN can choose the wrong magnetic order, or give one to a crystal that really has none."], "caution": "Some of these results are doubtful; see the notes after them.", "structure": {"cell": {"a": 13.875, "b": 3.061, "c": 9.614, "beta": 131.64}, "sites": [["K", "2a", 0, 0, 0], ["Fe", "2a", 0.3352, 0, 0.1847], ["Pd", "2a", 0.1363, 0, 0.4648], ["Pd", "2a", 0.6585, 0, 0.8148], ["Pd", "2a", 0.851, 0, 0.5296], ["O", "2a", 0.0395, 0, 0.7425], ["O", "2a", 0.2837, 0, 0.9216], ["O", "2a", 0.3489, 0, 0.3963], ["O", "2a", 0.3359, 0, 0.6546], ["O", "2a", 0.6566, 0, 0.3469], ["O", "2a", 0.6105, 0, 0.5679], ["O", "2a", 0.7067, 0, 0.0604], ["O", "2a", 0.9489, 0, 0.2571]], "relaxed_in": "r²SCAN", "before_relaxation": {"source": "a guess, made by putting other elements into another crystal's structure, and relaxing or resizing it with learned potentials", "space_group": "Cm", "cell": {"a": 14.129, "b": 3.061, "c": 10.011, "beta": 134.73}, "sites": [["K", "2a", 0, 0, 0], ["Fe", "2a", 0.3376, 0, 0.199], ["Pd", "2a", 0.1488, 0, 0.4878], ["Pd", "2a", 0.6715, 0, 0.833], ["Pd", "2a", 0.8509, 0, 0.526], ["O", "2a", 0.0471, 0, 0.736], ["O", "2a", 0.3039, 0, 0.9657], ["O", "2a", 0.3376, 0, 0.3871], ["O", "2a", 0.3502, 0, 0.6593], ["O", "2a", 0.649, 0, 0.3522], ["O", "2a", 0.6764, 0, 0.6386], ["O", "2a", 0.7058, 0, 0.0635], ["O", "2a", 0.954, 0, 0.303]]}}, "values": {"formation_energy_eV_per_atom": -0.933, "energy_above_hull_meV_per_atom": 0, "cohesive_energy_eV_per_atom": 4.05, "band_gap_eV": 0.66, "gap_is_direct": false, "least_direct_gap_eV": 0.68, "density_g_per_cm3": 5.9, "volume_Å3_per_atom": 11.74, "magnetic_order": "antiferromagnetic", "kind_of_order_is_decided_in_this_method": true, "net_moment_μB_per_formula_unit": 0.0, "dimensions_of_bonding": 3, "is_polar": true, "nearest_neighbours_Å": {"Fe–O": 1.91, "Pd–O": 1.96, "K–O": 2.87}, "neighbours": {"K": "10 O at 2.87 to 2.99 Å", "Fe": "6 O at 1.91 to 2.12 Å [FeO₆ octahedron, uneven bonds, angles 79 to 102°]", "Pd1, Pd2 and Pd3": "6 O at 1.96 to 2.07 Å [PdO₆ octahedron, angles 80 to 101°]", "O1": "3 Pd (1 at 1.98 and 2 at 2.01 Å) and 1 K at 2.87 Å", "O2": "2 Pd at 2.01 Å, 1 Fe at 2.12 Å and 2 K at 2.99 Å", "O3": "1 Fe at 1.91 Å and 2 Pd at 1.98 Å", "O4 and O5": "3 Pd at 2.02 to 2.07 Å and 2 K at 2.92 to 2.93 Å", "O6": "3 Pd (2 at 1.98 and 1 at 1.99 Å)", "O7": "1 Pd at 1.98 Å, 2 Fe at 2.03 Å and 2 K at 2.95 Å", "O8": "1 Pd at 1.96 Å, 2 Fe at 1.96 Å and 1 K at 2.99 Å"}, "shortest_distances_of_other_pairs_Å": {"Pd–Pd": 3.02, "K–K": 3.06, "Fe–Fe": 3.06, "Fe–Pd": 3.07, "K–Pd": 3.51, "K–Fe": 3.72}, "lowest_mixture_of_other_formulas": [{"formula": "KPd4O8", "space_group": "C2/m", "share_of_atoms": 0.75, "formation_energy_eV_per_atom": -0.699, "structure_is_by_analogy": true}, {"formula": "Fe2O3", "space_group": "R-3c", "share_of_atoms": 0.096, "formation_energy_eV_per_atom": -1.688, "structure_is_from": "the Materials Project"}, {"formula": "FeO2", "space_group": "P4_2/mnm", "share_of_atoms": 0.086, "formation_energy_eV_per_atom": -1.422, "structure_is_from": "our own calculations"}, {"formula": "K2FeO4", "space_group": "Pnma", "share_of_atoms": 0.067, "formation_energy_eV_per_atom": -1.563, "structure_is_from": "the Materials Project"}], "energy_above_that_mixture_meV_per_atom": -18}, "notes_on_the_results": {"notes": ["The crystal's relaxation moved far from the starting structure.", "Through its 6 O, Fe shares edges with 2 Fe and 2 Pd, and corners with 4 Pd. Through their 6 O, Pd1 and Pd3 each share edges with 4 Pd, and corners with 2 Fe and 2 Pd (Pd–O–Pd 125°). Through its 6 O, Pd2 shares edges with 2 Fe and 2 Pd, and corners with 4 Pd (Pd–O–Pd 125°). That count leaves out K.", "The formation energy is relative to bcc K, ferromagnetic bcc Fe, fcc Pd (ferromagnetic in r²SCAN, unlike the real metal; the moments lower that metal by about 10 meV per Pd atom) and O₂ molecules.", "Without a U, the gap in r²SCAN of a compound with moments on an open d shell can be several times too narrow."]}, "run_times": {"relaxation_and_ground_state": ["The learned potential PET-OMat, first guess at the structure, which DFT may not use (13 atoms): 11 s on 4 vCPUs (AMD EPYC).", "r²SCAN single point, 7 runs (13 atoms): from 11 s (81 k-points, light settings) to 39 s (81 k-points, spin-polarised) on 4 vCPUs (Intel Xeon), summing to 2.8 min.", "r²SCAN single point, 9 runs (spin-polarised): from 9 s (26 atoms, 40 k-points, light settings) to 1.8 min (52 atoms, 32 k-points, light settings) on 16 vCPUs, summing to 6.2 min.", "r²SCAN relaxation, 4 runs: from 9 s (13 atoms, 300 k-points, 2 steps) to 80 s (13 atoms, 135 k-points, spin-polarised, 11 steps) on 16 vCPUs, summing to 3.0 min.", "r²SCAN single point with band energies, 2 runs (26 atoms, 140 k-points, spin-polarised): 59 s (bands at 59 k-points) and 1.7 min (bands at 261 k-points) on 16 vCPUs (AMD EPYC).", "Together these used 3.4 vCPU-hours."]}}